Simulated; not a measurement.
{"material": "amorphous In₈₃Hf₁₇ oxide", "family": "amorphous oxide semiconductors", "design": {"base": "In", "second": "Hf", "second_percent": 17, "third": null, "third_percent": 0, "fourth": null, "fourth_percent": 0}, "nominal_atomic_percent": {"Hf": 6.58, "In": 32.11, "O": 61.32}, "method": "One cell of this glass, which learned potentials quenched from the melt and DFT then relaxed. One cell's values scatter about the glass's. Springs kept the hot anions from pairing. So fast a quench leaves more disorder than a real glass has, and the composition may really crystallise or unmix. VASP then calculated the cells in r²SCAN+rVV10 at one k-point, without spin. A cell counts as relaxed if no force is over 0.15 eV/Å. A learned potential proposes how the ions follow a strain or a field, and directions in which it slides are pinned. That can leave one cell's modulus a fifth too high. The moduli are Voigt's averages, an upper bound. Neighbours are counted within 1.32 times the cation's usual distance to its three nearest anions, and their means are over the cations. The mean bond length averages each kind of bond's median. The formation energy is from the elements' crystals and molecules, whose runs had their own cutoff and k-meshes, with no correction. The electrons' responses are plain r²SCAN's. ε∞ is from our DFT code, by perturbation theory on a 3×3×3 mesh, with the cells as VASP had relaxed them. The ions' part of κ is VASP's, with Born charges from a finite field at one k-point. The spectrum is VASP's, of independent electrons on a 3×3×3 mesh, with the empty bands raised by HSE06's shift. Tauc's line is fitted where α is 30,000 to 200,000 per cm, and no gap is given where it ends well below the cells' lowest transitions. The index is at 633 nm, from our DFT code's ε∞, with that spectrum's dispersion.", "check_against_measurements": {"summary": "Against measurements on dense films and bulk glasses of oxides and oxynitrides, this method's mean error, and its root-mean-square error in a change, were: density 1% low and 5% (45 cases); Young's modulus 18% low and 21% (29 cases); index 1% high and 3% (34 cases); dielectric constant κ 3% low and 37% (76 cases); Tauc gap 13% low and 23% (31 cases, and 1 with no value). Over amorphous materials of all sorts, they were 1% high and 2% for 50 bond lengths, and 1% high and 13% for 53 coordination numbers. No formation energy or thermal conductivity was compared. Those cases had ε∞ from VASP's finite field at one k-point, so the index and κ with our DFT code's ε∞ haven't been compared with measurements.", "properties": {"density": {"bar": "met", "least_change_taken_as_resolved": "12%"}, "Young's modulus": {"bar": "missed, with an error in a change of 21% (23% among films), against a bar of 11% and 64% for predicting no change", "least_change_taken_as_resolved": "26%"}, "refractive index": {"bar": "missed, with an error in a change of 4.1% among films, against a bar of 3.5% and 19% for predicting no change", "least_change_taken_as_resolved": "7%"}, "dielectric constant κ": {"bar": "missed, with an error in a change of 37% (45% among films), against a bar of 15% and 90% for predicting no change", "least_change_taken_as_resolved": "57%"}, "mean bond length": {"bar": "missed, with an error in a change of 2.7% among films, against a bar of 2% and 22% for predicting no change", "least_change_taken_as_resolved": "4%"}, "mean coordination number": {"bar": "missed, with an error in a change of 13% (15% among films), against a bar of 10% and 69% for predicting no change", "least_change_taken_as_resolved": "17%"}}}, "atoms_in_the_cell": {"Hf": 7, "In": 32, "O": 62}, "density_g_per_cm3": 7.375, "youngs_modulus_gpa": 117.976, "mean_coordination": 5.795, "mean_bond_length_angstrom": 2.162, "formation_energy_ev_per_atom": -2.174, "static_dielectric_constant": 17.034, "refractive_index": 2.142, "bulk_modulus_gpa": 114.113, "shear_modulus_gpa": 44.429, "electronic_dielectric_constant": 4.38, "hse06_gap_between_levels_at_gamma_ev": 2.611, "failures": [], "structure_from_the_learned_potential": {"cubic_cell_side_angstrom": 11.018, "positions_angstrom": {"Hf": [[3.609, 9.602, 2.45], [6.297, 0.086, 1.094], [2.705, 7.4, 8.759], [8.504, 8.397, 0.315], [7.272, 5.259, 0.756], [8.435, 9.385, 6.368], [3.682, 1.68, 7.05]], "In": [[4.317, 6.171, 3.085], [1.266, 1.193, 3.536], [7.51, 1.758, 6.337], [3.342, 1.246, 0.446], [5.186, 10.63, 5.113], [0.907, 2.05, 9.467], [9.182, 2.724, 1.165], [10.174, 3.712, 4.132], [5.509, 7.559, 6.135], [5.138, 7.925, 10.902], [1.907, 4.226, 5.015], [0.014, 8.986, 3.596], [1.21, 7.267, 1.105], [0.136, 0.403, 6.396], [2.28, 8.681, 5.781], [4.68, 2.1, 3.379], [8.504, 0.158, 3.518], [4.755, 4.515, 6.265], [9.861, 3.485, 7.437], [7.175, 4.624, 4.137], [8.838, 0.748, 9.236], [1.398, 4.106, 1.81], [4.057, 4.619, 0.22], [10.948, 8.716, 9.012], [2.94, 10.528, 8.977], [6.026, 10.126, 8.758], [10.992, 10.701, 0.734], [10.592, 6.534, 6.563], [6.102, 2.573, 9.243], [7.353, 8.119, 3.377], [10.393, 5.409, 9.851], [7.636, 6.606, 8.31]], "O": [[10.563, 10.996, 2.766], [10.882, 2.674, 2.361], [4.246, 8.906, 9.271], [2.471, 3.17, 0.144], [2.838, 5.732, 1.628], [10.399, 8.613, 1.385], [5.919, 4.202, 10.402], [9.035, 9.048, 4.303], [0.379, 3.877, 8.897], [4.376, 10.275, 0.586], [8.743, 7.401, 6.512], [1.875, 8.499, 2.606], [10.194, 1.516, 10.792], [5.142, 10.873, 2.947], [6.757, 9.383, 10.718], [1.207, 10.387, 4.914], [0.461, 2.212, 5.138], [7.982, 6.987, 1.708], [1.841, 9.171, 7.852], [8.026, 2.57, 8.249], [6.814, 0.823, 10.16], [2.351, 0.217, 2.078], [3.754, 1.195, 5.111], [4.636, 10.769, 7.228], [2.977, 3.56, 6.712], [5.539, 2.633, 7.2], [6.961, 6.787, 10.396], [0.645, 5.043, 3.536], [5.555, 5.052, 1.807], [4.088, 1.416, 9.312], [10.381, 1.484, 7.983], [7.61, 10.925, 7.619], [3.85, 6.365, 10.051], [9.229, 5.348, 8.094], [4.773, 7.944, 1.941], [8.5, 3.522, 5.419], [6.251, 6.546, 4.233], [6.617, 9.104, 5.173], [5.113, 1.919, 1.32], [1.611, 0.309, 10.447], [11.0, 4.601, 6.032], [9.599, 9.991, 10.236], [0.298, 5.518, 0.631], [9.12, 0.373, 5.528], [8.376, 4.308, 2.527], [3.505, 5.65, 4.888], [7.608, 9.735, 2.048], [3.905, 9.006, 4.508], [1.594, 8.336, 10.35], [7.851, 1.294, 1.846], [1.912, 0.986, 7.726], [6.778, 8.446, 7.722], [0.622, 7.646, 5.162], [2.647, 2.938, 3.258], [8.741, 4.265, 10.851], [5.441, 3.678, 4.462], [10.189, 9.655, 7.337], [9.457, 7.391, 9.849], [6.159, 5.759, 7.015], [0.781, 6.742, 8.322], [3.601, 7.391, 6.952], [6.681, 1.046, 4.601]]}}, "structure_relaxed_by_dft": {"cubic_cell_side_angstrom": 11.003, "positions_angstrom": {"Hf": [[3.599, 9.583, 2.437], [6.298, 0.092, 1.084], [2.702, 7.363, 8.742], [8.496, 8.39, 0.319], [7.265, 5.246, 0.769], [8.424, 9.372, 6.361], [3.674, 1.679, 7.047]], "In": [[4.294, 6.177, 3.091], [1.27, 1.19, 3.537], [7.486, 1.769, 6.325], [3.334, 1.245, 0.441], [5.177, 10.63, 5.098], [0.914, 2.05, 9.453], [9.173, 2.718, 1.152], [10.149, 3.716, 4.113], [5.513, 7.567, 6.144], [5.134, 7.899, 10.879], [1.894, 4.21, 5.013], [0.009, 8.977, 3.591], [1.208, 7.242, 1.107], [0.141, 0.402, 6.393], [2.283, 8.665, 5.767], [4.683, 2.117, 3.373], [8.494, 0.168, 3.516], [4.731, 4.527, 6.267], [9.853, 3.475, 7.415], [7.156, 4.64, 4.144], [8.829, 0.742, 9.226], [1.392, 4.095, 1.803], [4.055, 4.599, 0.229], [10.941, 8.704, 9.012], [2.934, 10.494, 8.97], [6.012, 10.113, 8.743], [10.997, 10.694, 0.741], [10.578, 6.526, 6.547], [6.103, 2.574, 9.228], [7.331, 8.117, 3.376], [10.382, 5.399, 9.827], [7.63, 6.589, 8.307]], "O": [[10.547, 10.983, 2.764], [10.867, 2.658, 2.356], [4.246, 8.87, 9.241], [2.453, 3.157, 0.129], [2.835, 5.72, 1.617], [10.394, 8.591, 1.388], [5.919, 4.196, 10.402], [9.019, 9.046, 4.3], [0.393, 3.875, 8.875], [4.364, 10.261, 0.567], [8.717, 7.378, 6.474], [1.882, 8.477, 2.607], [10.196, 1.518, 10.775], [5.138, 10.857, 2.932], [6.751, 9.372, 10.7], [1.212, 10.374, 4.905], [0.459, 2.215, 5.135], [7.974, 6.975, 1.72], [1.841, 9.143, 7.837], [8.022, 2.572, 8.24], [6.812, 0.831, 10.156], [2.332, 0.208, 2.06], [3.733, 1.203, 5.097], [4.619, 10.74, 7.206], [2.961, 3.559, 6.726], [5.53, 2.635, 7.188], [6.962, 6.779, 10.396], [0.643, 5.04, 3.52], [5.55, 5.048, 1.828], [4.09, 1.406, 9.29], [10.371, 1.478, 7.98], [7.59, 10.921, 7.601], [3.85, 6.329, 10.025], [9.217, 5.334, 8.075], [4.776, 7.94, 1.938], [8.478, 3.524, 5.406], [6.231, 6.552, 4.252], [6.612, 9.115, 5.171], [5.108, 1.922, 1.311], [1.608, 0.296, 10.426], [10.981, 4.595, 6.016], [9.583, 9.981, 10.249], [0.283, 5.5, 0.632], [9.104, 0.376, 5.529], [8.355, 4.295, 2.529], [3.477, 5.642, 4.884], [7.603, 9.726, 2.036], [3.905, 8.993, 4.49], [1.613, 8.319, 10.338], [7.839, 1.298, 1.841], [1.909, 0.976, 7.717], [6.796, 8.444, 7.715], [0.619, 7.638, 5.147], [2.645, 2.932, 3.241], [8.731, 4.263, 10.83], [5.429, 3.688, 4.472], [10.172, 9.64, 7.346], [9.441, 7.384, 9.831], [6.133, 5.761, 7.039], [0.783, 6.718, 8.312], [3.598, 7.364, 6.936], [6.672, 1.066, 4.575]]}}, "run_times": ["r²SCAN response to a field in our DFT code, 4 runs (98 to 101 atoms): 32 to 40 s each on one H100."]}